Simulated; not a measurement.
{"formula": "Bi(BF4)3", "space_group": "P6_3/m", "property": "orbital make-up of the electronic states", "method": {"name": "r²SCAN, with Löwdin's projections of the states", "program": "our DFT code", "known_error": "In our tests on 61 crystals, our DFT code and VASP agreed within 0.05 eV on a centre and 1 point on a share nine times in ten, but another choice of orbitals often changes a share by 10 to 60% of itself, and typically moves a centre by 0.1 eV, or by 0.3 for an early metal's d and 0.7 for a metal's p."}, "notes": ["Our DFT code projects the states on free atoms' orbitals, made orthogonal by Löwdin's method, and our own script averages over energy, so counts and shares are approximate.", "A shell's centre is the mean energy of the middle 80% of its filled states, over all its element's atoms, and its marks are the means around their 10% and 90% points. Its count includes its share of the bonds, so a formally empty shell has one too.", "What a shell has below the lowest energy that is counted, as in the 2s bands of N, O and F, is left out, so its count can be short.", "Energies are from the valence-band top, and states are counted down to −12 eV, or −17 for Bi 6s. A shell may have gaps between its marks, so its centre is a mean and needn't be a level. Weight in a distant band can pull a mark far out, and the centre too.", "The shares of the highest filled and the lowest empty state are means over any states that are degenerate with them. Those within 0.3 eV can differ, since a flatter band nearby can outweigh that state.", "The rest of the states lies in shells that aren't named, such as most elements' outer s, or in no orbital, as between the atoms.", "These states are calculated without spin–orbit coupling, which would split Bi 6p.", "The remaining notes are on the crystal's structure and ground state.", "Without spin–orbit coupling, the gap in r²SCAN of a compound of Pb, Bi or Po can be far wider than the real one, as it is in PbTe and Bi₂Te₃.", "With spin–orbit coupling a gap in r²SCAN is usually too narrow, so it needn't be nearer the real one than the gap without."], "values": {"filled_shells": {"Bi 6s": {"electrons_per_atom": 1.9, "centre_eV": -6.84, "lower_mark_eV": -9.3, "upper_mark_eV": -0.7}, "Bi 6p": {"electrons_per_atom": 0.9, "centre_eV": -4.86, "lower_mark_eV": -6.7, "upper_mark_eV": -2.0}, "B 2p": {"electrons_per_atom": 0.8, "centre_eV": -4.48, "lower_mark_eV": -5.6, "upper_mark_eV": -2.5}, "F 2p": {"electrons_per_atom": 5.5, "centre_eV": -2.3, "lower_mark_eV": -5.6, "upper_mark_eV": -0.2}}, "shares_within_0.3_eV_of_the_valence_band_top_percent": {"F 2p": 98, "Bi 6s": 1, "B 2p": 1}, "shares_within_0.3_eV_of_the_conduction_band_bottom_percent": {"Bi 6p": 76, "F 2p": 9, "B 2p": 2, "the rest": 12}, "shares_of_the_highest_filled_state_percent": {"F 2p": 91, "Bi 6s": 8, "the rest": 1}, "shares_of_the_lowest_empty_state_percent": {"Bi 6p": 77, "F 2p": 8, "B 2p": 1, "the rest": 15}}, "structure": {"cell": {"a": 8.947, "c": 5.754}, "sites": [["Bi", "2c", "1/3", "2/3", 0.25], ["B", "6h", 0.3836, 0.0923, 0.25], ["F", "6h", 0.0245, 0.4738, 0.25], ["F", "6h", 0.2123, 0.0115, 0.25], ["F", "12i", 0.2018, 0.7456, 0.5515]], "relaxed_in": "r²SCAN", "starting_structure": "a guess, made by putting other elements into another crystal's structure, and relaxing or resizing it with learned potentials"}, "ground_state": {"method": "r²SCAN", "program": "our DFT code", "energy_above_hull_meV_per_atom": 0, "magnetic_order": "none"}, "run_times": {"this_property": ["Our DFT code, r²SCAN single point with density of states (32 atoms, 80 k-points, 490-point k-mesh for the density of states): 24 s on 16 vCPUs (AMD EPYC)."]}}